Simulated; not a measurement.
{"formula": "RbSm2Ag3Se5", "space_group": "Cmcm", "property": "orbital make-up of the electronic states", "method": {"name": "r²SCAN+rVV10, with Löwdin's projections of the states", "program": "our DFT code", "known_error": "In our tests on 61 crystals, our DFT code and VASP agreed within 0.05 eV on a centre and 1 point on a share nine times in ten, but another choice of orbitals often changes a share by 10 to 60% of itself, and typically moves a centre by 0.1 eV, or by 0.3 for an early metal's d and 0.7 for a metal's p."}, "notes": ["Our DFT code projects the states on free atoms' orbitals, made orthogonal by Löwdin's method, and our own script averages over energy, so counts and shares are approximate.", "A shell's centre is the mean energy of the middle 80% of its filled states, over all its element's atoms, and its marks are the means around their 10% and 90% points. Its count includes its share of the bonds, so a formally empty shell has one too.", "Energies are from the valence-band top, and states are counted down to −12 eV, or −17 for Rb 4p, Sm 5d and Se 4p. A shell may have gaps between its marks, so its centre is a mean and needn't be a level. Weight in a distant band can pull a mark far out, and the centre too.", "The shares of the highest filled and the lowest empty state are means over any states that are degenerate with them. Those within 0.3 eV can differ, since a flatter band nearby can outweigh that state.", "The d shell of Sm is wide enough to take in part of the neighbours' states, so its weight in the filled states can be too high.", "These states are calculated without spin–orbit coupling, which would split Rb 4p and Se 4p.", "The remaining notes are on the crystal's structure and ground state.", "Sm is calculated as trivalent, with its 4f electrons held in the core, so their moment and levels are left out. Its PAW file is pslibrary's, regenerated with an added f projector that was set by agreement with VASP.", "Sm's empty 4f level may really lie below the conduction band, and narrow the gap.", "r²SCAN+rVV10 puts Cu's and Ag's filled d levels too high, so such a compound's gap is typically 0.6 to 1.1 eV too narrow, and can close."], "caution": "Some of these results are doubtful; see the notes after them.", "values": {"filled_shells": {"Rb 4p": {"electrons_per_atom": 6.0, "centre_eV": -10.88, "lower_mark_eV": -11.0, "upper_mark_eV": -10.8}, "Ag 4d": {"electrons_per_atom": 9.8, "centre_eV": -3.88, "lower_mark_eV": -4.8, "upper_mark_eV": -1.9}, "Sm 5d": {"electrons_per_atom": 1.9, "centre_eV": null, "lower_mark_eV": null, "upper_mark_eV": -1.2}, "Se 4p": {"electrons_per_atom": 4.8, "centre_eV": -2.5, "lower_mark_eV": -4.7, "upper_mark_eV": -0.8}}, "shares_within_0.3_eV_of_the_valence_band_top_percent": {"Se 4p": 75, "Ag 4d": 19, "Sm 5d": 3, "the rest": 2}, "shares_within_0.3_eV_of_the_conduction_band_bottom_percent": {"Se 4p": 12, "Sm 5d": 10, "Ag 4d": 1, "the rest": 77}, "shares_of_the_highest_filled_state_percent": {"Se 4p": 79, "Ag 4d": 18, "Sm 5d": 1, "the rest": 2}, "shares_of_the_lowest_empty_state_percent": {"Se 4p": 8, "Sm 5d": 3, "Ag 4d": 1, "the rest": 88}}, "structure": {"cell": {"a": 4.321, "b": 15.173, "c": 17.437}, "sites": [["Rb", "4c", 0, 0.0619, 0.25], ["Ag", "4c", 0, 0.3377, 0.25], ["Ag", "8f", 0, 0.4149, 0.5351], ["Sm", "8f", 0, 0.1911, 0.5957], ["Se", "4c", 0, 0.7395, 0.25], ["Se", "8f", 0, 0.1774, 0.0715], ["Se", "8f", 0, 0.4369, 0.1214]], "relaxed_in": "r²SCAN+rVV10", "starting_structure": "a measured one from the Crystallography Open Database"}, "ground_state": {"method": "r²SCAN+rVV10", "program": "our DFT code", "energy_above_hull_meV_per_atom": 0, "magnetic_order_without_4f_moments": "none"}, "notes_on_the_results": {"notes": ["Part of Sm 5d lies far down, among the s bands, which pull its lower mark down to −10.5 eV, and can pull its centre too, which comes out at −3.26 eV, so neither is given as a value.", "The highest energy at which Rb 4p holds most of the states is −10.83 eV, and the next band begins 5.55 eV above that.", "The rest of the states lies in shells that aren't named, such as most elements' outer s, or in no orbital, as between the atoms. At the conduction-band bottom it is so large that the named shells are a poor description. Most metals' empty p shells aren't projected on, so their neighbours' counts and shares take in part of that weight."]}, "run_times": {"this_property": ["Our DFT code, r²SCAN+rVV10 single point with density of states (22 atoms, 108 k-points, 676-point k-mesh for the density of states): 2.4 min on 16 vCPUs (AMD EPYC)."]}}